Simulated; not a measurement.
{"series": "on amorphous SiO₂ with 4.1 OH per nm²: first HfL₄ binds at O–H and loses L as HL; then the grafted group loses L as HL to another O–H; and in this step H₂O replaces the grafted group's L with OH, releasing HL", "what_changes": "the ligand L", "about": "These values are gathered from the members' own records, and the series may have further members that aren't given here. A pair of members is compared in the methods that have both. The methods disagree on it if two put it in opposite orders, each by more than any stated margin, and it's otherwise too close to tell if one is within that margin. Signs are counted likewise. A percentage is null where the mean size is within the margin. Agreement between methods doesn't show that they're right.", "quantities": [{"quantity": "the largest rise on the whole way from the reactants to the products, any desorption included, in eV", "methods_and_checks": ["Plane-wave PAW DFT on slabs in the DFT code, with no zero-point terms. A learned potential proposed the structures, r²SCAN+rVV10 converged them, and any other method is a single point on those. This sort of step missed our check against measurements. Against 4 measured apparent activation energies, of silanes with silica's OH and of water with Al–CH₃, with zero-point terms added, r²SCAN+rVV10 was off by 0.27 eV on average (31% of their mean size), and too low in 2. On the same structures the error was 0.26 eV (30%) in HSE06-D3(BJ), 0.28 eV (33%) in rev-vdW-DF2, 0.48 eV (56%) in RPBE. Of 5 differences over 0.3 eV between those cases, r²SCAN+rVV10 had the right sign in 3, and was off by 0.45 eV (55%) on average. One reference was measured in supercritical CO₂, and one is our slope through two measured rates. No barrier of a metal precursor, or on a nitride, was checked. As a rough test of energies, one molecule's ligand exchanges in r²SCAN+rVV10 released this share of a whole cycle's measured heat, which includes the film's condensation: 72% for Al₂O₃. RPBE has no dispersion term, so can put a state that dispersion binds, as it does a large adsorbed molecule, far too high. The methods' agreement is therefore also counted without it."], "members": [{"member": "Cl", "note": "No saddle was found. Its first exchange was kept to paired silanols, and so may be at another site than that exchange's own record has. It lies at whichever site of one amorphous patch its own search chose, so a difference from another member can be that of their sites.", "r²SCAN+rVV10": 1.49, "HSE06-D3(BJ)": 1.47, "rev-vdW-DF2": 1.35, "RPBE": 1.17, "ωB97M-V": 1.47}, {"member": "NEtMe", "note": "Its first exchange was kept to paired silanols, and so may be at another site than that exchange's own record has. It lies at whichever site of one amorphous patch its own search chose, so a difference from another member can be that of their sites.", "r²SCAN+rVV10": 1.17, "HSE06-D3(BJ)": 1.11, "rev-vdW-DF2": 1.01, "RPBE": 0.2, "ωB97M-V": 1.23}], "agreement": {"margin": 0.03, "all methods but RPBE": {"on_each_member's_sign": {"agree": 2, "disagree": 0}, "on_each_pair's_order": {"agree": 1, "disagree": 0}}, "all methods": {"on_each_member's_sign": {"agree": 2, "disagree": 0}, "on_each_pair's_order": {"agree": 1, "disagree": 0}}, "HSE06-D3(BJ) against r²SCAN+rVV10": {"on_each_member's_sign": {"agree": 2, "disagree": 0}, "on_each_pair's_order": {"agree": 1, "disagree": 0}, "mean_difference": -0.04, "mean_absolute_difference_as_percent_of_the_mean_size": 3.0, "mean_absolute_difference_in_changes_between_members_as_percent_of_their_mean_size": 12.5}, "rev-vdW-DF2 against r²SCAN+rVV10": {"on_each_member's_sign": {"agree": 2, "disagree": 0}, "on_each_pair's_order": {"agree": 1, "disagree": 0}, "mean_difference": -0.15, "mean_absolute_difference_as_percent_of_the_mean_size": 11.3, "mean_absolute_difference_in_changes_between_members_as_percent_of_their_mean_size": 6.3}, "ωB97M-V against r²SCAN+rVV10": {"on_each_member's_sign": {"agree": 2, "disagree": 0}, "on_each_pair's_order": {"agree": 1, "disagree": 0}, "mean_difference": 0.02, "mean_absolute_difference_as_percent_of_the_mean_size": 3.0, "mean_absolute_difference_in_changes_between_members_as_percent_of_their_mean_size": 25.0}, "RPBE against r²SCAN+rVV10": {"on_each_member's_sign": {"agree": 2, "disagree": 0}, "on_each_pair's_order": {"agree": 1, "disagree": 0}, "mean_difference": -0.645, "mean_absolute_difference_as_percent_of_the_mean_size": 48.5, "mean_absolute_difference_in_changes_between_members_as_percent_of_their_mean_size": 203.1}}}, {"quantity": "the adsorption energy, in eV", "methods_and_checks": ["Plane-wave PAW DFT on slabs in the DFT code, with no zero-point terms. A learned potential proposed the structures, r²SCAN+rVV10 converged them, and any other method is a single point on those. This sort of step missed our check against measurements. Against 4 measured apparent activation energies, of silanes with silica's OH and of water with Al–CH₃, with zero-point terms added, r²SCAN+rVV10 was off by 0.27 eV on average (31% of their mean size), and too low in 2. On the same structures the error was 0.26 eV (30%) in HSE06-D3(BJ), 0.28 eV (33%) in rev-vdW-DF2, 0.48 eV (56%) in RPBE. Of 5 differences over 0.3 eV between those cases, r²SCAN+rVV10 had the right sign in 3, and was off by 0.45 eV (55%) on average. One reference was measured in supercritical CO₂, and one is our slope through two measured rates. No barrier of a metal precursor, or on a nitride, was checked. As a rough test of energies, one molecule's ligand exchanges in r²SCAN+rVV10 released this share of a whole cycle's measured heat, which includes the film's condensation: 72% for Al₂O₃. RPBE has no dispersion term, so can put a state that dispersion binds, as it does a large adsorbed molecule, far too high. The methods' agreement is therefore also counted without it."], "members": [{"member": "Cl", "note": "In its adsorbed state a bond of the surface's own has already changed. Its first exchange was kept to paired silanols, and so may be at another site than that exchange's own record has. It lies at whichever site of one amorphous patch its own search chose, so a difference from another member can be that of their sites.", "r²SCAN+rVV10": -1.14, "HSE06-D3(BJ)": -1.08, "rev-vdW-DF2": -1.04, "RPBE": -0.92, "ωB97M-V": -1.11}, {"member": "NEtMe", "note": "Its first exchange was kept to paired silanols, and so may be at another site than that exchange's own record has. It lies at whichever site of one amorphous patch its own search chose, so a difference from another member can be that of their sites.", "r²SCAN+rVV10": -0.91, "HSE06-D3(BJ)": -0.76, "rev-vdW-DF2": -0.74, "RPBE": -0.18, "ωB97M-V": -0.87}], "agreement": {"margin": 0.03, "all methods but RPBE": {"on_each_member's_sign": {"agree": 2, "disagree": 0}, "on_each_pair's_order": {"agree": 1, "disagree": 0}}, "all methods": {"on_each_member's_sign": {"agree": 2, "disagree": 0}, "on_each_pair's_order": {"agree": 1, "disagree": 0}}, "HSE06-D3(BJ) against r²SCAN+rVV10": {"on_each_member's_sign": {"agree": 2, "disagree": 0}, "on_each_pair's_order": {"agree": 1, "disagree": 0}, "mean_difference": 0.105, "mean_absolute_difference_as_percent_of_the_mean_size": 10.2, "mean_absolute_difference_in_changes_between_members_as_percent_of_their_mean_size": 39.1}, "rev-vdW-DF2 against r²SCAN+rVV10": {"on_each_member's_sign": {"agree": 2, "disagree": 0}, "on_each_pair's_order": {"agree": 1, "disagree": 0}, "mean_difference": 0.135, "mean_absolute_difference_as_percent_of_the_mean_size": 13.2, "mean_absolute_difference_in_changes_between_members_as_percent_of_their_mean_size": 30.4}, "ωB97M-V against r²SCAN+rVV10": {"on_each_member's_sign": {"agree": 2, "disagree": 0}, "on_each_pair's_order": {"agree": 1, "disagree": 0}, "mean_difference": 0.035, "mean_absolute_difference_as_percent_of_the_mean_size": 3.4, "mean_absolute_difference_in_changes_between_members_as_percent_of_their_mean_size": 4.3}, "RPBE against r²SCAN+rVV10": {"on_each_member's_sign": {"agree": 2, "disagree": 0}, "on_each_pair's_order": {"agree": 1, "disagree": 0}, "mean_difference": 0.475, "mean_absolute_difference_as_percent_of_the_mean_size": 46.3, "mean_absolute_difference_in_changes_between_members_as_percent_of_their_mean_size": 221.7}}}, {"quantity": "the reaction energy, in eV", "methods_and_checks": ["Plane-wave PAW DFT on slabs in the DFT code, with no zero-point terms. A learned potential proposed the structures, r²SCAN+rVV10 converged them, and any other method is a single point on those. This sort of step missed our check against measurements. Against 4 measured apparent activation energies, of silanes with silica's OH and of water with Al–CH₃, with zero-point terms added, r²SCAN+rVV10 was off by 0.27 eV on average (31% of their mean size), and too low in 2. On the same structures the error was 0.26 eV (30%) in HSE06-D3(BJ), 0.28 eV (33%) in rev-vdW-DF2, 0.48 eV (56%) in RPBE. Of 5 differences over 0.3 eV between those cases, r²SCAN+rVV10 had the right sign in 3, and was off by 0.45 eV (55%) on average. One reference was measured in supercritical CO₂, and one is our slope through two measured rates. No barrier of a metal precursor, or on a nitride, was checked. As a rough test of energies, one molecule's ligand exchanges in r²SCAN+rVV10 released this share of a whole cycle's measured heat, which includes the film's condensation: 72% for Al₂O₃. RPBE has no dispersion term, so can put a state that dispersion binds, as it does a large adsorbed molecule, far too high. The methods' agreement is therefore also counted without it."], "members": [{"member": "Cl", "note": "Its first exchange was kept to paired silanols, and so may be at another site than that exchange's own record has. It lies at whichever site of one amorphous patch its own search chose, so a difference from another member can be that of their sites.", "r²SCAN+rVV10": 0.26, "HSE06-D3(BJ)": 0.32, "rev-vdW-DF2": 0.23, "RPBE": 0.26, "ωB97M-V": 0.25}, {"member": "NEtMe", "note": "In RPBE another of its products lies lower. Its first exchange was kept to paired silanols, and so may be at another site than that exchange's own record has. It lies at whichever site of one amorphous patch its own search chose, so a difference from another member can be that of their sites.", "r²SCAN+rVV10": -0.41, "HSE06-D3(BJ)": -0.41, "rev-vdW-DF2": -0.42, "RPBE": -0.79, "ωB97M-V": -0.4}], "agreement": {"margin": 0.03, "all methods but RPBE": {"on_each_member's_sign": {"agree": 2, "disagree": 0}, "on_each_pair's_order": {"agree": 1, "disagree": 0}}, "all methods": {"on_each_member's_sign": {"agree": 2, "disagree": 0}, "on_each_pair's_order": {"agree": 1, "disagree": 0}}, "HSE06-D3(BJ) against r²SCAN+rVV10": {"on_each_member's_sign": {"agree": 2, "disagree": 0}, "on_each_pair's_order": {"agree": 1, "disagree": 0}, "mean_difference": 0.03, "mean_absolute_difference_as_percent_of_the_mean_size": 9.0, "mean_absolute_difference_in_changes_between_members_as_percent_of_their_mean_size": 9.0}, "rev-vdW-DF2 against r²SCAN+rVV10": {"on_each_member's_sign": {"agree": 2, "disagree": 0}, "on_each_pair's_order": {"agree": 1, "disagree": 0}, "mean_difference": -0.02, "mean_absolute_difference_as_percent_of_the_mean_size": 6.0, "mean_absolute_difference_in_changes_between_members_as_percent_of_their_mean_size": 3.0}, "ωB97M-V against r²SCAN+rVV10": {"on_each_member's_sign": {"agree": 2, "disagree": 0}, "on_each_pair's_order": {"agree": 1, "disagree": 0}, "mean_difference": 0.0, "mean_absolute_difference_as_percent_of_the_mean_size": 3.0, "mean_absolute_difference_in_changes_between_members_as_percent_of_their_mean_size": 3.0}, "RPBE against r²SCAN+rVV10": {"on_each_member's_sign": {"agree": 2, "disagree": 0}, "on_each_pair's_order": {"agree": 1, "disagree": 0}, "mean_difference": -0.19, "mean_absolute_difference_as_percent_of_the_mean_size": 56.7, "mean_absolute_difference_in_changes_between_members_as_percent_of_their_mean_size": 56.7}}}]}